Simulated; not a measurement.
{"material": "amorphous Si₀.₉Al₀.₁O₁.₆₇N₀.₁₉ on InP", "family": "amorphous insulators on silicon, germanium and other cubic channels", "design": {"channel": "InP", "host": "Si", "guest": "Al", "share": 0.1, "nitrogen": 0.1}, "what": "one periodic stack of amorphous Si₀.₉Al₀.₁O₁.₆₇N₀.₁₉ and InP(001), with two interfaces", "formula": "Al6In48N12O107P40Si52", "method": "A stack is periodic, with two abrupt interfaces on InP(001), and has no native oxide, interlayer, hydrogen or fixed charge. Both of the channel's faces end in In. The insulator has just enough extra anions to take the electrons of the faces' cut bonds. The insulator was melted and quenched between the faces by the learned potential PET-MAD, with every mass set to 25 u, under restraints that keep the channel whole, its back bonds free of anions, the anions apart and the film unpolarised. Then r²SCAN relaxed it for up to about eight steps at one k-point, with the channel's inner planes held, and lined up the two sides by the potentials at their atoms. The insulator's edges are medians over 6 cells of the glass alone, which PET-MAD quenched and r²SCAN relaxed. They are from PBE0 with 1/ε∞ of exact exchange, in one snapshot of PET-MAD's zero-point and 300 K vibrations. The channel's edges are HSE06's at r²SCAN's lattice, with the valence edge raised as spin–orbit coupling raises r²SCAN's. The code is our DFT code, but for the channel's lattice and spin–orbit shift and the glass's ε∞, which are VASP's.", "check_against_measurements": {"summary": "This method failed its check, against internal photoemission from one group on 12 channels and photoemission from seven groups on silicon. Between channels, a change in the insulator's conduction edge over the channel's valence edge was 0.68 eV off (root mean square), where 0.5 was allowed and predicting no change gives 0.70. A change of insulator was 0.69 eV off for electrons, against 0.64, and 0.87 for holes, against 0.92. Without silica, both were about twice as far off as predicting no change. Against internal photoemission, the conduction edges of insulators other than silica lay 0.5 eV too low on silicon, on average, and 0.5 eV too high on germanium. Barriers for holes were 0.7 eV too high on average, and Al₂O₃'s and HfO₂'s on silicon 0.9 to 2.3 eV too high. Nine of the alloy channels weren't compared, SiGe among them. The channel's gap, which the barrier for electrons subtracts, is unchecked, as are the density, the permittivity and the bonds.", "properties": {}}, "caveats": ["The potential feels no long-range field, and it sets where the ions near the interface end up, and so the interface's dipole. Melting eight pairs again in r²SCAN moved their mean barriers by up to 0.7 eV, and the standard errors leave that out.", "A stack has a gap if r²SCAN gives it over 0.3 eV at its one k-point. The others are averaged in, and the mean is unsound if they are the majority.", "By our own rule, a cell is partly crystallised if its cations' strongest Bragg peak is over half a perfect crystal's. Glassy ones have 0.15 to 0.4 of it, and some lie between.", "The hybrid's gaps of these glasses can miss those of real films by about 2 eV either way. Silica's is 9.9 eV against a measured 8.9 (Afanas'ev and Stesmans, 2000)."], "this_stack": {"electron_barrier_ev": 4.32, "hole_barrier_ev": 2.445, "r2scan_gap_at_one_k_point_ev": 0.045}, "mean_of_all_stacks": {"electron_barrier_ev": 4.374, "hole_barrier_ev": 2.39, "percent_with_a_gap": 50.0}, "partly_crystallised": false, "strongest_bragg_peak_of_the_cations": 0.147, "mean_atom_of_the_channel_faces": {"bonds_to_insulator_anions": 2.312, "bonds_to_insulator_cations": 0.125, "bonds_along_the_face": 0.125, "share_with_under_four_bonds": 0.0}, "largest_force_left_ev_angstrom": 0.122, "quench_ps": 13.8, "structure_from_learned_potential": {"lattice_angstrom": [[11.81, 0.0, 0.0], [0.0, 11.81, 0.0], [0.0, 0.0, 34.206]], "sites_fractional": [["In", 0.004, 0.9989, 0.43], ["In", 0.2408, 0.2499, 0.4186], ["In", 0.8985, 0.3751, 0.4717], ["In", 0.2737, 0.7713, 0.4344], ["In", 0.517, 0.001, 0.4285], ["In", 0.7259, 0.2645, 0.431], ["In", 0.5316, 0.5057, 0.4362], ["In", 0.7334, 0.7549, 0.4216], ["P", 0.1079, 0.391, 0.3914], ["P", 0.3725, 0.1117, 0.3854], ["P", 0.1321, 0.8703, 0.3893], ["P", 0.3841, 0.6213, 0.3932], ["P", 0.6237, 0.3835, 0.3815], ["P", 0.8656, 0.1244, 0.3913], ["P", 0.6224, 0.8844, 0.378], ["P", 0.8798, 0.6194, 0.3916], ["In", 0.0005, 0.2538, 0.3481], ["In", 0.2459, 0.9941, 0.3435], ["In", 0.9964, 0.7422, 0.3475], ["In", 0.2472, 0.4971, 0.3482], ["In", 0.4958, 0.2477, 0.3452], ["In", 0.7586, 0.0081, 0.3425], ["In", 0.4939, 0.7428, 0.3443], ["In", 0.7601, 0.5094, 0.3448], ["P", 0.125, 0.125, 0.3021], ["P", 0.375, 0.375, 0.3021], ["P", 0.125, 0.625, 0.3021], ["P", 0.375, 0.875, 0.3021], ["P", 0.625, 0.125, 0.3021], ["P", 0.875, 0.375, 0.3021], ["P", 0.625, 0.625, 0.3021], ["P", 0.875, 0.875, 0.3021], ["In", 0.0, 0.0, 0.2589], ["In", 0.25, 0.25, 0.2589], ["In", 0.0, 0.5, 0.2589], ["In", 0.25, 0.75, 0.2589], ["In", 0.5, 0.0, 0.2589], ["In", 0.75, 0.25, 0.2589], ["In", 0.5, 0.5, 0.2589], ["In", 0.75, 0.75, 0.2589], ["P", 0.125, 0.375, 0.2158], ["P", 0.375, 0.125, 0.2158], ["P", 0.125, 0.875, 0.2158], ["P", 0.375, 0.625, 0.2158], ["P", 0.625, 0.375, 0.2158], ["P", 0.875, 0.125, 0.2158], ["P", 0.625, 0.875, 0.2158], ["P", 0.875, 0.625, 0.2158], ["In", 0.0, 0.25, 0.1726], ["In", 0.25, 0.0, 0.1726], ["In", 0.0, 0.75, 0.1726], ["In", 0.25, 0.5, 0.1726], ["In", 0.5, 0.25, 0.1726], ["In", 0.75, 0.0, 0.1726], ["In", 0.5, 0.75, 0.1726], ["In", 0.75, 0.5, 0.1726], ["P", 0.125, 0.125, 0.1295], ["P", 0.375, 0.375, 0.1295], ["P", 0.125, 0.625, 0.1295], ["P", 0.375, 0.875, 0.1295], ["P", 0.625, 0.125, 0.1295], ["P", 0.875, 0.375, 0.1295], ["P", 0.625, 0.625, 0.1295], ["P", 0.875, 0.875, 0.1295], ["In", 0.0139, 0.9899, 0.0893], ["In", 0.2523, 0.2476, 0.0852], ["In", 0.0013, 0.502, 0.0843], ["In", 0.2479, 0.7483, 0.0853], ["In", 0.4935, 0.0054, 0.0884], ["In", 0.7451, 0.259, 0.0881], ["In", 0.5042, 0.4941, 0.0874], ["In", 0.7558, 0.7426, 0.0878], ["P", 0.1335, 0.3763, 0.0402], ["P", 0.3832, 0.124, 0.0393], ["P", 0.1369, 0.8822, 0.0403], ["P", 0.3664, 0.6067, 0.0443], ["P", 0.6425, 0.3936, 0.0427], ["P", 0.8858, 0.1266, 0.056], ["P", 0.6212, 0.8746, 0.0491], ["P", 0.8805, 0.6345, 0.0406], ["In", 0.005, 0.233, 0.0069], ["In", 0.269, 0.9885, 0.9925], ["In", 0.9788, 0.7928, 0.9991], ["In", 0.2848, 0.4657, 0.9927], ["In", 0.5252, 0.2539, 0.0058], ["In", 0.7529, 0.009, 0.0174], ["In", 0.5192, 0.7207, 0.0155], ["In", 0.7831, 0.5102, 0.9892], ["O", 0.4303, 0.3672, 0.9677], ["O", 0.9557, 0.5231, 0.5738], ["Si", 0.5808, 0.8646, 0.7846], ["Si", 0.7584, 0.8322, 0.6368], ["N", 0.9202, 0.2077, 0.8577], ["Si", 0.2357, 0.3343, 0.8358], ["Si", 0.6904, 0.6485, 0.5795], ["O", 0.9909, 0.1595, 0.5207], ["O", 0.6231, 0.6096, 0.9826], ["Si", 0.8918, 0.2051, 0.5502], ["N", 0.999, 0.7144, 0.5305], ["Si", 0.6191, 0.1987, 0.8952], ["O", 0.9, 0.5705, 0.7509], ["N", 0.0985, 0.2987, 0.8342], ["O", 0.2325, 0.8658, 0.7582], ["O", 0.2413, 0.8677, 0.8331], ["O", 0.0726, 0.7125, 0.7423], ["O", 0.2744, 0.4107, 0.6798], ["O", 0.6718, 0.6091, 0.4566], ["O", 0.4069, 0.0479, 0.8659], ["O", 0.3623, 0.5166, 0.5258], ["O", 0.8395, 0.3231, 0.5347], ["O", 0.2536, 0.8006, 0.6403], ["Si", 0.6341, 0.1216, 0.8084], ["Si", 0.034, 0.5835, 0.7495], ["O", 0.1989, 0.3238, 0.9508], ["O", 0.7716, 0.715, 0.6113], ["O", 0.3671, 0.7578, 0.8874], ["Si", 0.1575, 0.7015, 0.6399], ["Si", 0.6116, 0.7492, 0.7059], ["O", 0.6214, 0.8527, 0.4626], ["O", 0.4838, 0.1621, 0.6245], ["Si", 0.2437, 0.549, 0.7878], ["O", 0.5346, 0.3062, 0.8899], ["Si", 0.0896, 0.2059, 0.4911], ["O", 0.5192, 0.5398, 0.9184], ["O", 0.2686, 0.331, 0.5467], ["O", 0.358, 0.7184, 0.5526], ["O", 0.8523, 0.0439, 0.7326], ["O", 0.5857, 0.849, 0.7382], ["O", 0.0652, 0.0768, 0.8154], ["Si", 0.175, 0.4213, 0.9163], ["O", 0.7963, 0.2446, 0.7088], ["O", 0.427, 0.8727, 0.6001], ["Si", 0.2178, 0.5203, 0.7006], ["O", 0.717, 0.064, 0.6731], ["Si", 0.8454, 0.0235, 0.6854], ["Si", 0.0042, 0.8581, 0.6706], ["O", 0.3365, 0.1273, 0.5688], ["Si", 0.2653, 0.4643, 0.5553], ["Si", 0.0318, 0.273, 0.878], ["N", 0.2205, 0.5364, 0.9396], ["Al", 0.4452, 0.6783, 0.8194], ["O", 0.0406, 0.7282, 0.6641], ["O", 0.104, 0.1134, 0.6025], ["O", 0.2819, 0.4269, 0.8049], ["O", 0.4849, 0.7441, 0.9522], ["O", 0.6763, 0.718, 0.9174], ["Si", 0.3512, 0.1404, 0.6156], ["O", 0.0612, 0.6688, 0.9705], ["N", 0.6858, 0.1403, 0.8553], ["Si", 0.0179, 0.8179, 0.8986], ["Al", 0.9144, 0.9996, 0.9422], ["O", 0.8286, 0.5163, 0.5043], ["O", 0.2218, 0.608, 0.6652], ["O", 0.7239, 0.2473, 0.9225], ["O", 0.4659, 0.3804, 0.6365], ["O", 0.7135, 0.1744, 0.7752], ["O", 0.7175, 0.4503, 0.7299], ["O", 0.6672, 0.7837, 0.8076], ["O", 0.859, 0.9172, 0.9814], ["Si", 0.3508, 0.6476, 0.5118], ["O", 0.1501, 0.1224, 0.978], ["O", 0.0889, 0.5022, 0.7159], ["O", 0.5199, 0.8534, 0.5313], ["O", 0.0449, 0.3928, 0.9031], ["O", 0.5414, 0.1077, 0.9213], ["O", 0.8988, 0.7555, 0.9094], ["O", 0.757, 0.927, 0.601], ["O", 0.7155, 0.5722, 0.7926], ["Si", 0.8356, 0.965, 0.5641], ["Si", 0.5444, 0.27, 0.6449], ["Si", 0.394, 0.12, 0.8251], ["O", 0.4369, 0.217, 0.51], ["O", 0.2836, 0.2524, 0.6302], ["O", 0.6874, 0.1602, 0.9898], ["O", 0.0657, 0.3389, 0.4856], ["O", 0.2156, 0.166, 0.505], ["Si", 0.7625, 0.5656, 0.7483], ["Si", 0.4127, 0.0594, 0.9132], ["O", 0.3872, 0.3186, 0.4439], ["O", 0.8282, 0.884, 0.5268], ["Si", 0.5795, 0.6456, 0.9384], ["N", 0.8618, 0.8828, 0.6692], ["N", 0.1276, 0.7235, 0.8957], ["O", 0.0123, 0.882, 0.7843], ["O", 0.1531, 0.5306, 0.5429], ["O", 0.1179, 0.6696, 0.597], ["O", 0.2901, 0.469, 0.6024], ["O", 0.5613, 0.6944, 0.5871], ["Si", 0.8342, 0.1757, 0.7491], ["O", 0.0594, 0.9087, 0.7104], ["O", 0.8576, 0.0113, 0.8256], ["O", 0.0923, 0.1458, 0.4478], ["O", 0.2068, 0.9247, 0.5784], ["Si", 0.4904, 0.269, 0.4701], ["O", 0.0715, 0.9227, 0.6367], ["Si", 0.0964, 0.8442, 0.7497], ["Si", 0.8259, 0.0976, 0.8621], ["Al", 0.2397, 0.7455, 0.8602], ["O", 0.8439, 0.3363, 0.9833], ["O", 0.4803, 0.4575, 0.723], ["Al", 0.5971, 0.3768, 0.7206], ["O", 0.8061, 0.0984, 0.5546], ["O", 0.6039, 0.9905, 0.7984], ["O", 0.3109, 0.0238, 0.6363], ["O", 0.8396, 0.7304, 0.4746], ["O", 0.9358, 0.2444, 0.5938], ["N", 0.3718, 0.9458, 0.9409], ["Si", 0.3266, 0.382, 0.637], ["Si", 0.988, 0.9643, 0.8205], ["O", 0.0122, 0.8886, 0.8588], ["O", 0.7834, 0.6419, 0.8583], ["O", 0.3219, 0.1567, 0.9273], ["N", 0.9382, 0.1061, 0.6619], ["Si", 0.0503, 0.6138, 0.5595], ["O", 0.2672, 0.7538, 0.9582], ["O", 0.8163, 0.5528, 0.932], ["Si", 0.311, 0.9005, 0.7952], ["O", 0.6469, 0.8093, 0.6647], ["Si", 0.4708, 0.7824, 0.5685], ["O", 0.1022, 0.1792, 0.9049], ["O", 0.972, 0.9633, 0.5725], ["O", 0.4843, 0.6173, 0.7764], ["Si", 0.0038, 0.2043, 0.812], ["Si", 0.9283, 0.8071, 0.5046], ["O", 0.4949, 0.6738, 0.7029], ["Si", 0.3, 0.9024, 0.6139], ["Al", 0.8349, 0.4646, 0.5553], ["Si", 0.0901, 0.9765, 0.5947], ["O", 0.9955, 0.8919, 0.4758], ["O", 0.7069, 0.6813, 0.5329], ["N", 0.2938, 0.5701, 0.7407], ["O", 0.8325, 0.026, 0.902], ["N", 0.5735, 0.2494, 0.6938], ["O", 0.7171, 0.5154, 0.5806], ["O", 0.5585, 0.6397, 0.8479], ["O", 0.2624, 0.3894, 0.8804], ["O", 0.5736, 0.1659, 0.451], ["O", 0.9021, 0.1436, 0.9618], ["Si", 0.7866, 0.2246, 0.9635], ["O", 0.4418, 0.8297, 0.7995], ["N", 0.9403, 0.2347, 0.7716], ["Si", 0.7584, 0.6298, 0.4933], ["O", 0.1063, 0.5543, 0.7896], ["O", 0.3489, 0.031, 0.7926], ["O", 0.716, 0.6726, 0.7223], ["O", 0.5787, 0.3741, 0.4745], ["Si", 0.3712, 0.8042, 0.9316], ["O", 0.4079, 0.8817, 0.4605], ["Si", 0.9916, 0.1587, 0.6243], ["Si", 0.1941, 0.1892, 0.9394], ["Si", 0.7994, 0.6622, 0.9048], ["Si", 0.6805, 0.6567, 0.8273], ["Si", 0.3167, 0.2114, 0.5327], ["Si", 0.5097, 0.8152, 0.4859], ["Si", 0.1649, 0.6697, 0.9407], ["Al", 0.4754, 0.4033, 0.9205], ["O", 0.2944, 0.6434, 0.8223], ["O", 0.5092, 0.1796, 0.81], ["O", 0.2483, 0.6819, 0.4839], ["O", 0.6818, 0.2602, 0.6338], ["O", 0.3091, 0.2217, 0.8322], ["O", 0.4697, 0.6801, 0.4873], ["Si", 0.4405, 0.5819, 0.7342], ["O", 0.0327, 0.9107, 0.9344], ["Si", 0.7031, 0.2005, 0.6778]]}, "structure_after_r2scan": {"lattice_angstrom": [[11.81, 0.0, 0.0], [0.0, 11.81, 0.0], [0.0, 0.0, 34.206]], "sites_fractional": [["In", 0.0026, 0.9953, 0.4318], ["In", 0.2313, 0.2479, 0.4211], ["In", 0.8824, 0.365, 0.477], ["In", 0.2736, 0.77, 0.4354], ["In", 0.5098, 0.0028, 0.4293], ["In", 0.7244, 0.2567, 0.4305], ["In", 0.5226, 0.4993, 0.4386], ["In", 0.725, 0.7549, 0.4255], ["P", 0.1058, 0.3901, 0.3897], ["P", 0.367, 0.1133, 0.3857], ["P", 0.1303, 0.8692, 0.3904], ["P", 0.3819, 0.6195, 0.3945], ["P", 0.6204, 0.3827, 0.3833], ["P", 0.8642, 0.1193, 0.3919], ["P", 0.6187, 0.8841, 0.3791], ["P", 0.8743, 0.6246, 0.3909], ["In", 0.9966, 0.2502, 0.348], ["In", 0.2436, 0.9923, 0.3438], ["In", 0.997, 0.7437, 0.347], ["In", 0.2478, 0.4977, 0.3482], ["In", 0.4949, 0.2475, 0.3459], ["In", 0.7565, 0.0054, 0.3427], ["In", 0.4917, 0.7402, 0.345], ["In", 0.7569, 0.5054, 0.3451], ["P", 0.125, 0.125, 0.3021], ["P", 0.375, 0.375, 0.3021], ["P", 0.125, 0.625, 0.3021], ["P", 0.375, 0.875, 0.3021], ["P", 0.625, 0.125, 0.3021], ["P", 0.875, 0.375, 0.3021], ["P", 0.625, 0.625, 0.3021], ["P", 0.875, 0.875, 0.3021], ["In", 0.0, 0.0, 0.2589], ["In", 0.25, 0.25, 0.2589], ["In", 0.0, 0.5, 0.2589], ["In", 0.25, 0.75, 0.2589], ["In", 0.5, 0.0, 0.2589], ["In", 0.75, 0.25, 0.2589], ["In", 0.5, 0.5, 0.2589], ["In", 0.75, 0.75, 0.2589], ["P", 0.125, 0.375, 0.2158], ["P", 0.375, 0.125, 0.2158], ["P", 0.125, 0.875, 0.2158], ["P", 0.375, 0.625, 0.2158], ["P", 0.625, 0.375, 0.2158], ["P", 0.875, 0.125, 0.2158], ["P", 0.625, 0.875, 0.2158], ["P", 0.875, 0.625, 0.2158], ["In", 0.0, 0.25, 0.1726], ["In", 0.25, 0.0, 0.1726], ["In", 0.0, 0.75, 0.1726], ["In", 0.25, 0.5, 0.1726], ["In", 0.5, 0.25, 0.1726], ["In", 0.75, 0.0, 0.1726], ["In", 0.5, 0.75, 0.1726], ["In", 0.75, 0.5, 0.1726], ["P", 0.125, 0.125, 0.1295], ["P", 0.375, 0.375, 0.1295], ["P", 0.125, 0.625, 0.1295], ["P", 0.375, 0.875, 0.1295], ["P", 0.625, 0.125, 0.1295], ["P", 0.875, 0.375, 0.1295], ["P", 0.625, 0.625, 0.1295], ["P", 0.875, 0.875, 0.1295], ["In", 0.0134, 0.9907, 0.089], ["In", 0.2513, 0.2479, 0.0847], ["In", 0.0013, 0.5027, 0.0842], ["In", 0.2464, 0.7493, 0.0853], ["In", 0.4922, 0.0071, 0.0882], ["In", 0.7439, 0.2598, 0.088], ["In", 0.5029, 0.4958, 0.0869], ["In", 0.7538, 0.7441, 0.0878], ["P", 0.1311, 0.3764, 0.0397], ["P", 0.38, 0.1228, 0.0382], ["P", 0.1346, 0.882, 0.0397], ["P", 0.363, 0.607, 0.0438], ["P", 0.641, 0.3937, 0.0419], ["P", 0.8848, 0.1277, 0.0556], ["P", 0.62, 0.8761, 0.0487], ["P", 0.8775, 0.6341, 0.0407], ["In", 0.0021, 0.2337, 0.0058], ["In", 0.2641, 0.9885, 0.9912], ["In", 0.9747, 0.791, 0.9995], ["In", 0.281, 0.4663, 0.9921], ["In", 0.5222, 0.2532, 0.0053], ["In", 0.752, 0.0097, 0.0167], ["In", 0.5138, 0.7244, 0.0157], ["In", 0.7777, 0.5101, 0.9896], ["O", 0.4282, 0.3688, 0.9676], ["O", 0.9414, 0.5233, 0.5761], ["Si", 0.5743, 0.8678, 0.7853], ["Si", 0.7511, 0.8299, 0.6388], ["N", 0.9132, 0.2084, 0.8576], ["Si", 0.2279, 0.3357, 0.8357], ["Si", 0.6788, 0.6479, 0.5819], ["O", 0.9701, 0.1596, 0.5201], ["O", 0.6202, 0.614, 0.9837], ["Si", 0.877, 0.2012, 0.5525], ["N", 0.9903, 0.7109, 0.5333], ["Si", 0.6135, 0.201, 0.8954], ["O", 0.8943, 0.5742, 0.7516], ["N", 0.0906, 0.2996, 0.8342], ["O", 0.2276, 0.8678, 0.7583], ["O", 0.2349, 0.87, 0.8333], ["O", 0.0687, 0.7139, 0.7423], ["O", 0.2668, 0.4104, 0.6811], ["O", 0.6641, 0.6048, 0.4582], ["O", 0.4061, 0.0504, 0.8654], ["O", 0.351, 0.5229, 0.5279], ["O", 0.8234, 0.3205, 0.5387], ["O", 0.2434, 0.8009, 0.6409], ["Si", 0.6268, 0.1252, 0.8086], ["Si", 0.0285, 0.5859, 0.7504], ["O", 0.1937, 0.3251, 0.9504], ["O", 0.7625, 0.7128, 0.6132], ["O", 0.3631, 0.7584, 0.8868], ["Si", 0.1498, 0.6997, 0.6411], ["Si", 0.6034, 0.7486, 0.7067], ["O", 0.6181, 0.8501, 0.465], ["O", 0.4731, 0.1582, 0.6295], ["Si", 0.2379, 0.5509, 0.7885], ["O", 0.5302, 0.3089, 0.8895], ["Si", 0.0768, 0.2035, 0.4935], ["O", 0.5204, 0.5423, 0.9192], ["O", 0.2733, 0.331, 0.5456], ["O", 0.3494, 0.725, 0.5541], ["O", 0.8446, 0.0427, 0.7344], ["O", 0.5797, 0.848, 0.7391], ["O", 0.0595, 0.0756, 0.8161], ["Si", 0.1682, 0.4231, 0.9162], ["O", 0.7928, 0.2436, 0.7092], ["O", 0.4188, 0.8773, 0.6019], ["Si", 0.2119, 0.5209, 0.7019], ["O", 0.7095, 0.063, 0.6749], ["Si", 0.8375, 0.0207, 0.687], ["Si", 0.9951, 0.854, 0.6707], ["O", 0.3338, 0.1264, 0.5713], ["Si", 0.2574, 0.4621, 0.5563], ["Si", 0.0242, 0.2757, 0.8782], ["N", 0.2165, 0.5378, 0.9392], ["Al", 0.4404, 0.6814, 0.8204], ["O", 0.0314, 0.7236, 0.6646], ["O", 0.0967, 0.1098, 0.6043], ["O", 0.2746, 0.427, 0.8045], ["O", 0.4805, 0.7459, 0.9522], ["O", 0.6738, 0.7243, 0.9188], ["Si", 0.3421, 0.139, 0.6183], ["O", 0.0589, 0.6694, 0.9707], ["N", 0.6786, 0.1408, 0.8555], ["Si", 0.0141, 0.8191, 0.8982], ["Al", 0.9114, 0.9999, 0.9411], ["O", 0.8171, 0.5112, 0.5074], ["O", 0.2165, 0.6086, 0.6666], ["O", 0.7184, 0.2493, 0.9225], ["O", 0.4572, 0.3778, 0.6382], ["O", 0.7086, 0.1807, 0.7764], ["O", 0.7133, 0.4485, 0.7333], ["O", 0.6607, 0.7901, 0.8096], ["O", 0.8589, 0.918, 0.981], ["Si", 0.3425, 0.653, 0.5137], ["O", 0.1461, 0.124, 0.9775], ["O", 0.083, 0.5024, 0.7174], ["O", 0.5139, 0.8572, 0.5331], ["O", 0.0371, 0.3945, 0.9036], ["O", 0.5353, 0.1123, 0.9222], ["O", 0.8965, 0.7574, 0.9118], ["O", 0.7549, 0.9245, 0.6032], ["O", 0.7116, 0.5787, 0.7938], ["Si", 0.828, 0.9623, 0.5652], ["Si", 0.5352, 0.268, 0.6479], ["Si", 0.3878, 0.1231, 0.825], ["O", 0.4193, 0.1992, 0.507], ["O", 0.2733, 0.2518, 0.6313], ["O", 0.6854, 0.1612, 0.9897], ["O", 0.0539, 0.3364, 0.487], ["O", 0.1957, 0.1595, 0.5118], ["Si", 0.7567, 0.5674, 0.7495], ["Si", 0.4081, 0.0618, 0.9127], ["O", 0.38, 0.3176, 0.4436], ["O", 0.8173, 0.8779, 0.5287], ["Si", 0.5778, 0.6494, 0.9394], ["N", 0.8528, 0.8786, 0.672], ["N", 0.1232, 0.7245, 0.8955], ["O", 0.0059, 0.8858, 0.7825], ["O", 0.1386, 0.5189, 0.5446], ["O", 0.1144, 0.6626, 0.5981], ["O", 0.2799, 0.4655, 0.6035], ["O", 0.5514, 0.6979, 0.589], ["Si", 0.8264, 0.1747, 0.7495], ["O", 0.0579, 0.9077, 0.7087], ["O", 0.8513, 0.0131, 0.8252], ["O", 0.0883, 0.144, 0.4499], ["O", 0.1999, 0.9246, 0.5786], ["Si", 0.4803, 0.2653, 0.471], ["O", 0.0544, 0.9124, 0.6339], ["Si", 0.0924, 0.8459, 0.7489], ["Si", 0.8187, 0.0977, 0.8621], ["Al", 0.2348, 0.7473, 0.86], ["O", 0.8421, 0.3369, 0.9825], ["O", 0.4756, 0.4595, 0.7246], ["Al", 0.5919, 0.3786, 0.7227], ["O", 0.7923, 0.0942, 0.5564], ["O", 0.5976, 0.9954, 0.797], ["O", 0.2973, 0.0234, 0.6384], ["O", 0.8326, 0.7223, 0.4772], ["O", 0.9269, 0.2384, 0.5954], ["N", 0.3676, 0.9473, 0.9399], ["Si", 0.3182, 0.3806, 0.6384], ["Si", 0.9806, 0.9633, 0.8198], ["O", 0.0022, 0.8822, 0.8569], ["O", 0.7797, 0.6499, 0.8592], ["O", 0.3154, 0.1576, 0.926], ["N", 0.9324, 0.1012, 0.6638], ["Si", 0.0418, 0.6072, 0.5621], ["O", 0.2636, 0.7556, 0.9576], ["O", 0.8087, 0.5553, 0.9325], ["Si", 0.305, 0.9034, 0.7955], ["O", 0.6379, 0.8098, 0.6657], ["Si", 0.4627, 0.7873, 0.5703], ["O", 0.0945, 0.1815, 0.905], ["O", 0.9665, 0.966, 0.5694], ["O", 0.4792, 0.6222, 0.7773], ["Si", 0.9989, 0.2025, 0.8131], ["Si", 0.9178, 0.8031, 0.5064], ["O", 0.4868, 0.6743, 0.7033], ["Si", 0.2904, 0.9034, 0.615], ["Al", 0.8196, 0.4623, 0.5587], ["Si", 0.0813, 0.9742, 0.5941], ["O", 0.9837, 0.8866, 0.4771], ["O", 0.6968, 0.6777, 0.5351], ["N", 0.288, 0.5717, 0.7417], ["O", 0.8256, 0.0259, 0.9018], ["N", 0.5684, 0.2506, 0.6965], ["O", 0.7023, 0.5141, 0.5836], ["O", 0.554, 0.6427, 0.8488], ["O", 0.2521, 0.3924, 0.8795], ["O", 0.5673, 0.1666, 0.4508], ["O", 0.898, 0.1434, 0.961], ["Si", 0.7837, 0.2253, 0.963], ["O", 0.4359, 0.8334, 0.8003], ["N", 0.9365, 0.2311, 0.7717], ["Si", 0.7476, 0.6242, 0.4957], ["O", 0.1004, 0.5579, 0.7907], ["O", 0.3417, 0.0341, 0.7927], ["O", 0.7079, 0.6703, 0.7223], ["O", 0.5623, 0.3726, 0.479], ["Si", 0.3676, 0.8056, 0.931], ["O", 0.405, 0.8839, 0.4614], ["Si", 0.9846, 0.1547, 0.6263], ["Si", 0.1887, 0.1908, 0.9387], ["Si", 0.7953, 0.6666, 0.9058], ["Si", 0.6759, 0.6624, 0.8285], ["Si", 0.3072, 0.2048, 0.5343], ["Si", 0.5046, 0.8173, 0.4879], ["Si", 0.1614, 0.6712, 0.9404], ["Al", 0.4772, 0.4062, 0.9212], ["O", 0.2896, 0.6444, 0.8228], ["O", 0.5023, 0.1838, 0.8096], ["O", 0.2399, 0.6862, 0.4856], ["O", 0.6717, 0.2573, 0.6353], ["O", 0.3011, 0.2225, 0.8331], ["O", 0.4613, 0.6837, 0.4891], ["Si", 0.4346, 0.5838, 0.7355], ["O", 0.0319, 0.9166, 0.9321], ["Si", 0.696, 0.1996, 0.6793]]}, "definitions": "The barrier for holes is the channel's valence edge less the insulator's, and that for electrons is the insulator's conduction edge less the channel's. By our own rule, the glass's valence edge passes over one filled level for every 20 anions, which in oxides usually puts it 0.2 to 0.7 eV under the highest, and with nitrogen can put it further. Its conduction edge passes over up to as many empty levels that are spread over fewer than ten atoms.", "run_times": ["r²SCAN and HSE06 on the channel's crystal in our DFT code (8 atoms): 28 s on 16 vCPUs (AMD EPYC).", "melt, quench and vibrations of the glass with PET-MAD, 6 runs (117 atoms): 2,857 to 3,039 s each on 4 vCPUs (AMD EPYC).", "r²SCAN relaxation of the glass in our DFT code, 6 runs (117 atoms): 100 to 266 s each on 16 vCPUs (AMD EPYC, Intel Xeon).", "levels of the glass in our DFT code, once with HSE06 and twice with dielectric-dependent PBE0, 6 runs (117 atoms): 205 to 927 s each on 16 vCPUs (AMD EPYC, Intel Xeon).", "melt and quench of the insulator on the channel with PET-MAD, 10 runs (265 atoms): 880 to 2,311 s each on 16 vCPUs (AMD EPYC, Intel Xeon).", "r²SCAN relaxation of the stack in our DFT code, 10 runs (265 atoms): 203 to 427 s each on 16 vCPUs (AMD EPYC, Intel Xeon)."]}